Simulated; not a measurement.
{"formula": "Ba2Zn3Sb2O2", "space_group": "I4/mmm", "property": "band gap", "method": {"name": "HSE06, without phonons or spin–orbit coupling, but for the values that name the coupling", "program": "dft"}, "notes": ["The change that spin–orbit coupling makes to the gap is from HSE06 made self-consistent with it.", "The gap with the coupling is the one to compare with measurement.", "In our tests on 16 gaps under 4 eV, HSE06 with the coupling was 0.2 eV narrower than measured on average, and it can be 1 eV narrower in an ionic crystal.", "Coordinates of k are in the reciprocal axes of the conventional cell."], "caution": "Some of these results are doubtful; see the notes after them.", "structure": {"cell": {"a": 4.298, "c": 20.866}, "sites": [["Ba", "4e", 0, 0, 0.4174], ["Zn", "2a", 0, 0, 0], ["Zn", "4d", 0, 0.5, 0.25], ["Sb", "4e", 0, 0, 0.171], ["O", "4c", 0, 0.5, 0]], "relaxed_in": "r²SCAN", "starting_structure": "a calculated one from the Alexandria database"}, "values": {"band_gap_eV": 0.31, "gap_type": "indirect", "valence_top_at": "Γ", "conduction_bottom_at": "zone-boundary point k = (0, 0, 1)", "least_direct_gap_eV": 0.37, "least_direct_gap_at": "Γ", "band_gap_with_spin_orbit_eV": 0.05, "least_direct_gap_with_spin_orbit_eV": 0.12}, "ground_state": {"method": "r²SCAN", "program": "dft", "energy_above_hull_meV_per_atom": 65, "band_gap_eV": 0.0, "band_gap_with_spin_orbit_eV": 0.0, "magnetic_order": "none"}, "notes_on_the_results": {"notes": ["In so narrow a gap the coupling may have inverted the bands, which this calculation doesn't check.", "The remaining notes are on the crystal's structure and ground state.", "The ground state's bands, in r²SCAN, touch or overlap only slightly, and that functional can close a real gap."], "on_the_method": {"known_error": "In our tests on 27 semiconductors to which it gave under 1 eV, HSE06 missed the measured gap by 0.2 eV on average."}}, "run_times": {"this_property": ["HSE06 single point with band energies, 5 runs (9 atoms, 147 k-points): from 36 s to 49 s (both of those: bands at 3 k-points) on 16 vCPUs (AMD EPYC), summing to 3.7 min.", "HSE06+SOC single point with band energies, 4 runs (9 atoms, 147 k-points): from 6.6 min (bands at 2 k-points) to 12 min (bands at 6 k-points) on 32 vCPUs (AMD EPYC), summing to 37 min.", "Together these used 21 vCPU-hours."]}}